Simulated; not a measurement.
{"formula": "Cu4Ge", "space_group": "Imma", "property": "plasma frequency and Fermi velocity", "method": {"name": "r²SCAN", "program": "The DFT code and BoltzTraP2 26.3.1", "known_error": "In our tests on 28 metals, its plasma frequencies missed the measured ones by 13% in the median and were mostly too high, most of all in the magnets Fe and FeSn, at 1.7 and 2.6 times the measured."}, "notes": ["BoltzTraP2 interpolated the bands from 711 irreducible k-points. The sums over the Fermi surface are at 300 K, without spin–orbit coupling. The plasma frequency is Drude's, unscreened. All electrons are taken to have one mean free path λ, which isn't calculated. Correlations that make electrons heavier are left out."], "values": {"plasma_frequency_eV": 6.37, "rms_fermi_velocity_1e5_m_per_s": 8.22, "resistivity_times_mean_free_path_1e-16_ohm_m2": 10.6, "lowest_plasma_frequency_eV": 5.88, "highest_plasma_frequency_eV": 6.9, "resistivity_times_mean_free_path_along_best_axis_1e-16_ohm_m2": 9.18, "resistivity_times_mean_free_path_along_worst_axis_1e-16_ohm_m2": 11.8}, "structure": {"cell": {"a": 3.933, "b": 5.019, "c": 12.464}, "sites": [["Cu", "4a", 0, 0, 0], ["Cu", "4e", 0, 0.25, 0.3923], ["Cu", "8h", 0, 0.005, 0.1952], ["Ge", "4e", 0, 0.25, 0.6089]], "relaxed_in": "r²SCAN", "starting_structure": "a calculated one from the Alexandria database"}, "ground_state": {"method": "r²SCAN", "program": "dft", "energy_above_hull_meV_per_atom": 63, "magnetic_order": "none"}, "notes_on_the_results": {"notes": ["The plasma frequency is 6.90 eV along a, 6.28 along b and 5.88 along c, with a root mean square of 6.37. On their own k-mesh, these sums have 0.28 states per eV and atom at the Fermi level.", "The resistivity times λ is 9.18 × 10⁻¹⁶ Ω m² along a, 11.2 along b and 11.8 along c, with a harmonic mean of 10.6.", "The remaining notes are on the crystal's structure and ground state.", "Another structure of this formula, one from Alexandria in space group C2/m, lies 22 meV per atom below the crystal."]}, "run_times": {"this_property": ["r²SCAN single point with band energies, 5 runs (10 atoms, 432 k-points): from 9 s (bands at 110 k-points) to 24 s (bands at 711 k-points) on 16 vCPUs (AMD EPYC), summing to 84 s.", "BoltzTraP2, band interpolation and Boltzmann transport, 3 runs (10 atoms, 5 bands): from 15 s (110 irreducible k-points) to 18 s (711 irreducible k-points) on 4 vCPUs (AMD EPYC), summing to 51 s.", "Together these used 26 vCPU-minutes."]}}